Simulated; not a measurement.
{"formula": "CaBi6V4O20", "space_group": "P-1", "property": "point defect", "of": {"defect": "V vacancy", "site": ["V", "2i", 0.0553, 0.2704, 0.7635]}, "method": {"name": "r²SCAN supercell at one k-point, searched from several starting structures in PBEsol, relaxed in VASP, given its energies by single points in our DFT code, corrected for its size, and set against HSE06's band edges", "program": "VASP 6.6.1 for the supercells' structures, with our DFT code for their energies, our DFT code for the band edges and the permittivity, and pydefect 0.10.1 for the correction", "known_error": "This sort of defect wasn't checked systematically, but donors' levels deeper than 0.1 eV were 0.4 eV from measured ones on average, and anion vacancies' 0.6 eV; formation energies were 0.5 eV off for Schottky and Frenkel pairs, nearly all in halides, and a like calculation of neutral oxygen vacancies was 0.8 eV off. All those tests but the oxygen vacancies' had VASP's energies for the supercells, and not our DFT code's. The cells weren't relaxed again in our DFT code, which would usually change the energies only slightly."}, "notes": ["The remaining notes are on the crystal's structure and ground state.", "With spin–orbit coupling a gap in r²SCAN is usually too narrow, so it needn't be nearer the real one than the gap without."], "caution": "Some of these results are doubtful; see the notes after them.", "values": {"host_band_gap_eV": 3.98, "stable_charges": null, "transition_levels": [{"charges": "+3/+2", "above_valence_band_eV": 0.54, "below_conduction_band_eV": 3.45}, {"charges": "+2/+1", "above_valence_band_eV": null, "below_conduction_band_eV": null}, {"charges": "+1/-1", "above_valence_band_eV": null, "below_conduction_band_eV": null}, {"charges": "-1/-5", "above_valence_band_eV": 1.79, "below_conduction_band_eV": 2.19}], "formation_energy_with_fermi_level_at_valence_band_top_eV": {"+3": 0.91, "+2": 1.44, "+1": null, "0": 4.82, "-1": 6.2, "-2": 8.06, "-3": 9.98, "-5": 13.38}, "formation_energy_with_fermi_level_in_mid_gap_eV": 3.42, "growth_for_these_energies": {"favours_the_defect": "most", "chemical_potentials_from_elements_at_0_K_eV": {"V": -6.88}, "in_equilibrium_with": ["O₂ gas at 1000 K and 1 bar", "solid CaBiVO₅ from the Materials Project", "solid Bi₂₄V₂O₄₁ from the Materials Project"]}, "opposite_growth": {"chemical_potentials_from_elements_at_0_K_eV": {"V": -3.41}, "in_equilibrium_with": ["elemental Bi", "solid BiVO₄ from the Materials Project", "solid CaBiVO₅ from the Materials Project"], "adds_to_formation_energy_eV": 3.47}, "unpaired_electrons": {"+3": 0, "+2": 1, "+1": 0, "-1": 2, "-5": 0}}, "structure": {"cell": {"a": 7.069, "b": 7.882, "c": 9.441, "alpha": 106.35, "beta": 94.35, "gamma": 112.91}, "sites": [["Ca", "1a", 0, 0, 0], ["Bi", "2i", 0.1975, 0.7113, 0.6714], ["Bi", "2i", 0.3491, 0.1334, 0.5214], ["Bi", "2i", 0.4205, 0.7896, 0.0699], ["V", "2i", 0.0553, 0.2704, 0.7635], ["V", "2i", 0.3363, 0.3845, 0.2543], ["O", "2i", 0.0611, 0.8052, 0.4214], ["O", "2i", 0.0961, 0.2243, 0.2652], ["O", "2i", 0.1181, 0.8355, 0.1341], ["O", "2i", 0.1653, 0.5232, 0.8351], ["O", "2i", 0.2462, 0.1882, 0.7595], ["O", "2i", 0.3366, 0.9094, 0.8939], ["O", "2i", 0.3449, 0.2925, 0.0697], ["O", "2i", 0.3565, 0.6188, 0.3082], ["O", "2i", 0.4488, 0.9651, 0.6286], ["O", "2i", 0.4675, 0.6226, 0.6332]], "relaxed_in": "r²SCAN", "starting_structure": "a calculated one from the Materials Cloud three-dimensional crystals database, as copied in the data set Massive Atomic Diversity"}, "ground_state": {"method": "r²SCAN", "program": "our DFT code", "energy_above_hull_meV_per_atom": 0, "magnetic_order": "none"}, "notes_on_the_results": {"notes": ["Charges from +3 to −5 were calculated, in a supercell of 93 atoms whose images lie 10.5 Å apart. There, at one mean-value k-point, away from Γ, VASP relaxed 71 defect structures with PBEsol, and then, with r²SCAN, the best at each charge that the defect held. A relaxation stops, often at its first step in the second functional, once it is predicted to gain under 4 meV more in the first or 8 meV in the second, and that gain is counted. One that runs out of steps may have up to 50 meV left. The size correction (after Kumagai and Oba) uses a static permittivity of 23 to 79 by axis. Of two sites it is on the one that is lowest at a charge of −5, by 1.00 eV in PBEsol. Its other charges were started only there, and on another site its levels may differ.", "Aligned by the mean electrostatic potential, HSE06's valence-band top lies 0.47 eV below r²SCAN's, and its conduction-band bottom 0.43 eV above r²SCAN's, whose gap is 3.08 eV with the supercell's settings. These values leave out spin–orbit coupling, which narrows the ground state's gap by 0.16 eV. Unless it is said below, a deep level stays put while those edges move, so its depth changes by that edge's shift.", "The formation energies and levels are from single points in our DFT code with r²SCAN, at the same k-point, on the structures that VASP relaxed: the perfect cell's and the defect's at charges of +3, +2, +1, 0, −1, −2, −3, −4 and −5, and also as the trapped hole distorts it. The elements' energies are our DFT code's too, as the chemical potentials are. The structures, the spins, the orbitals that decide which states count and the relaxation that follows a capture are VASP's. So are r²SCAN's own gap and band edges above, and the energy by which the perfect crystal traps a carrier, which therefore compares only roughly with the energies here.", "The level (−1/−5) takes more than one electron at once (negative U), and there the charge −2 lies 0.06 eV higher, −3 lies 0.20 eV higher and −4 lies 0.52 eV higher with its hole self-trapped (and its self-interaction taken out).", "At a charge of −5, its 4 nearest O (at first 1.70 to 1.73 Å away) move by 0.2 to 0.5 Å outwards. At a charge of −1, with two unpaired electrons and 95% of the atoms' spin on two O, one O atom nearby moves 1.0 Å, and then has 1 O at 1.22 Å, while 2 other O atoms move 0.5 to 0.7 Å. At a charge of +2, with one unpaired electron and 74% of the atoms' spin on two O, one O atom nearby moves 2.0 Å, into the empty site, and then has 1 O at 1.31 Å, and 4 atoms have between them formed 2 O–O bonds of 1.24 to 1.31 Å. At a charge of +3, one O atom nearby moves 1.9 Å, into the empty site, and then has 1 O at 1.26 Å, while 3 other O atoms move 1.0 Å, and 4 atoms have between them formed 2 O–O bonds of 1.24 to 1.26 Å.", "At a charge of −3 it or the atoms near it can rearrange, but the best such structure that was found misses being stable by 0.20 eV where it comes nearest: one Bi atom nearby moves 1.6 Å towards the site, and then has 3 O at 2.10 to 2.36 Å, and two O have formed a bond of 1.49 Å.", "The following capture's numbers are only for information, and aren't settled, since the energy of one of its two charges isn't. At a charge of +1 the defect can capture a hole from the valence-band top, which frees 2.03 eV. The atoms then move, by 8.6 amu^½ Å in mass-weighted distance, and give 1.58 eV to phonons, so the emission peaks at 0.45 eV. Of that relaxation, 0.25 eV is the correction for the cell's size, mostly for the ions' polarisation beyond it. The motion and its forces are only those within the cell. By the forces that set off that motion, the phonons' mean energy is 28 meV, and so the Huang–Rhys factor is 57. That makes the band 0.49 eV wide at half its height in the cold, and 0.70 eV at 300 K. The two states' parabolas cross 0.03 eV up, which is the classical barrier to capture without light. Any error in HSE06's gap passes into these energies. This capture is at the level (+2/+1), 2.03 eV above the valence-band top and 1.95 eV below the conduction-band bottom. That isn't among the levels above, since the state at a charge of +1 misses being stable by 0.44 eV where it comes nearest. In that state, one O atom nearby moves 1.5 Å, into the empty site, and then has 2 O at 1.42 to 1.49 Å, while one other O atom moves 1.5 Å towards the site, and 4 atoms have between them formed 3 O–O bonds of 1.42 to 1.49 Å.", "At a charge of +3 and +1 at least one starting structure didn't settle, or rearranged the whole cell, and is left out. At a charge of −3 or above, the vacancy's holes can bond the anions around it in many ways. So further starting structures brought those anions together, or moved one towards the empty site. The most promising new structures, if any, were also relaxed in r²SCAN, and count where it finds them clearly lower. A still lower one isn't ruled out. At a charge of −5 the correction for the cell's size is 1.0 eV. It takes the charge as a point, and hasn't been tested here at so high a charge, so what rests on that state is less sure than usual.", "The closed shell at a charge of +1 came out unstable beside a stable open one, from whose structure it wasn't started. So a lower form or spin of it may have been missed, and its energy and levels aren't settled.", "These numbers aren't settled, and are only for information. The charges that came out stable are +3, +2, −1 and −5. With the Fermi level at the valence-band top, the formation energy came out at 3.47 eV at a charge of +1. Counted from the valence-band top, the runs put the level (+2/−1) at 1.58 eV.", "With the Fermi level at the valence-band top, the formation energy is 12.10 eV at a charge of −4. By these runs that charge is never stable.", "O₂ is taken as no richer than at 1000 K and 1 bar, and all else is at 0 K. With the Fermi level less than 1.31 eV below the conduction-band bottom its energy is below zero, so it would form until it had pushed the Fermi level back.", "By this method, the last hole at a charge of +3 is bound hardly more deeply, if at all, than one that traps itself in the perfect crystal, which gains 0.31 eV with its self-interaction avoided. So it may belong or pass to the host, and that charge may not be stable. Each charge's spin was chosen at a k-point that splits degenerate levels, and in PBEsol unless another came close there, so a higher one may be the true one. Only the nearest neighbours are listed, so longer bonds may be left out. In such a compound of Bi and V, HSE06's gap may be too wide as well as too narrow, and the levels' depths err with it. The edges' error also passes into the formation energies of charged states, and of those with a shallow or localised carrier.", "The remaining notes are on the crystal's structure and ground state.", "The ground state's band edges weren't searched for again with spin–orbit coupling, so its gap with that may be too wide.", "Without spin–orbit coupling, a wide gap in r²SCAN of an oxide of Bi is typically within about 10% of the measured edge of absorption."]}, "run_times": {"this_property": ["Our DFT code, r²SCAN single point (31 atoms, 24 k-points): 11 s on 16 vCPUs (AMD EPYC).", "Our DFT code, HSE06 single point with band energies (31 atoms, 18 k-points, bands at 4 k-points): 3.7 min on 16 vCPUs (AMD EPYC).", "Our DFT code, r²SCAN single point with band energies (31 atoms, 48 k-points, bands at 4 k-points): 14 s on 16 vCPUs (AMD EPYC).", "Our DFT code, r²SCAN DFPT Γ-point phonons, permittivity and Born charges with their ground state (31 atoms, 24 k-points, further k-points of its own for the field's response): 2.0 min on 16 vCPUs (AMD EPYC).", "Our DFT code, r²SCAN DFPT Γ-point phonons with their ground state (31 atoms, 100 k-points): 6.3 min on 16 vCPUs (AMD EPYC).", "pydefect, finite-size charge corrections, 90 runs: 2 to 7 s each on 4 vCPUs, summing to 4.3 min.", "Our DFT code, r²SCAN single point, 11 runs (1 k-point): from 50 s to 4.0 min (both of those: 92 atoms, spin-polarised, charged cell) on 4 vCPUs (Intel Xeon), summing to 24 min.", "Our DFT code, r²SCAN single point with band energies (31 atoms, 48 k-points, bands at 13 k-points): 54 s on 4 vCPUs (Intel Xeon).", "Its runs, timed or not, include those on the perfect crystal, and any on an element, but not those behind its hull of competing phases."]}}